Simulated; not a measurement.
{"formula": "Sr2SnGe2", "space_group": "P4/mbm", "property": "band gap", "method": {"name": "HSE06, without phonons or spin–orbit coupling", "program": "dft", "known_error": "In our tests HSE06 closed several narrow gaps, of up to 0.3 eV, and an optical one of 0.75 eV. A zero can also be false where the real crystal has a lower symmetry."}, "caution": "The crystal's structure or ground state is in some doubt; see the notes after the results.", "structure": {"cell": {"a": 7.664, "c": 4.727}, "sites": [["Sr", "4g", 0.1797, 0.6797, 0], ["Sn", "2b", 0, 0, 0.5], ["Ge", "4h", 0.3845, 0.8845, 0.5]], "relaxed_in": "r²SCAN", "starting_structure": "a calculated one from the Alexandria database"}, "values": {"band_gap_eV": 0.0, "band_gap_with_spin_orbit_eV": null}, "ground_state": {"method": "r²SCAN", "program": "dft", "energy_above_hull_meV_per_atom": 50, "band_gap_eV": 0.0, "band_gap_with_spin_orbit_eV": 0.0, "magnetic_order": "none"}, "notes_on_the_results": {"notes": ["HSE06 with spin–orbit coupling wasn't run, since so plain a metal would have no gap with it either.", "The remaining notes are on the crystal's structure and ground state.", "Another structure of this formula, one built by analogy with a form of Sr₂PbGe₂, in space group Cmmm, lies 14 meV per atom below the crystal."]}, "run_times": {"this_property": ["HSE06 single point with band energies (10 atoms, 54 k-points, bands at 7 k-points): 26 s on 16 vCPUs (AMD EPYC)."]}}